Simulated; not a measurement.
{"property": "formation energy and charge levels of a defect in a 2D semiconductor or insulator", "host": "monolayer SnSe₂ (1T)", "formula": "SnSe2", "defect": "an adatom of Y", "symbol": "Y_ad", "series": ["Adatoms on monolayer SnSe₂, with what is put in changing", "Monolayers with Y as an adatom, with the host changing"], "method": "Plane-wave PAW DFT in our DFT code, on a free-standing monolayer that repeats only in its plane, with no symmetry and no vibrations. r²SCAN+rVV10 made 83 rough relaxations in a cell of 36 sites at one k-point, from different sites, remade bonds, random moves and net spins, and from the lowest neutral shapes among 120 relaxations in a learned potential. The search had no starts from the learned potential PET-MAD. In 3,051 other cases its starts gave a neutral form over 0.1 eV (4% of a typical gap) below the other first starts' in 1.0%, and such a form of another defect in 2.4%. That test covered only neutral states. r²SCAN+rVV10 relaxed the lowest few at each charge in the main cell of 108 sites at Γ, and HSE06, which has no dispersion here, relaxed the lowest few of those, and each charge's shape at the next. r²SCAN+rVV10 also tried HSE06's lowest. rev-vdW-DF2 relaxed only r²SCAN+rVV10's lowest, or failing that HSE06's. Each of these three functionals has its own lattice, which is held. Forces were brought under 0.025 eV/Å. The charges from −2 to +2 were tried. The screened hybrid is a single point on HSE06's structure. It is r²SCAN with a share of exact exchange that follows the sheet's calculated screening, from 10% at short range to 100% at long range. Spin–orbit coupling is only in the values that name it, which are single points with any moment along the normal. Each listed charge's lowest state in the main cell was tested by our DFT code's search for lower electronic states. A charged cell is corrected to a lone defect by our own form of the dielectric-slab correction (after Komsa and others, Phys. Rev. X 4, 031044), with r²SCAN+rVV10's static polarisabilities and the far atoms' potentials.", "lab_check_and_known_error": "This kind missed its lab check for levels, sites and ionisation energies, and passed it for the type of doping. The levels were measured by tunnelling in Mo and W dichalcogenides on substrates, while these sheets are free, and are themselves uncertain by 0.1 to 0.35 eV. With spin–orbit shifts added, HSE06's one-electron levels missed 21 measured depths by 0.30 eV on average (14% of the gap, against a mark of 10%), mostly by being shallower, and ordered 87% of clearly different pairs rightly. Its charge transition levels missed 12 by 0.29 eV (15%), the screened hybrid's by 0.27 (14%), and both ordered only 55% rightly. HSE06 had the measured type of doping in 24 of 26 cases, and the site, shape or spin in 10 of 14, some of them measured on thicker crystals, and two hosts' ionisation energies missed by 3% on average. Before doubtful measurements were set aside those were 25 of 29, 10 of 15 and, for three hosts, 6%. No formation energy was checked against a measurement. In r²SCAN+rVV10, and mostly in Mo and W dichalcogenides, a cell about twice as large moved formation energies and levels by 0.02 eV on average (under 1% of the mean energy or gap), though a shallow carrier's can move by 0.2. In that functional VASP repeated 49 formation energies to 0.02 eV on average (0.7% of their mean size), and 99 levels to under 0.01 eV (0.3% of the gap). In 59 cases from across this kind, a search with three times the starts found an HSE06 state that was over 0.1 eV lower (4% of a typical gap) at 10 of 195 charges, by up to 0.85 eV, though at none in a Mo or W dichalcogenide.", "definitions": "A defect counts as named while its guests stay near their sites and no other atom leaves its own by most of a bond. Other defects of the same atoms, such as swaps, weren't searched in full. Charge transition levels are thermodynamic, between the lowest shapes and spins found at each charge, and include the weakly screened energy of charging a sheet in vacuum. Of the band gaps, only the screened hybrid's and G₀W₀'s have that energy too, so a level just beyond another method's edge (a negative depth) can be inside a free sheet's gap. The screened hybrid's depths can be a few tenths of an eV too large, as its gap is mostly wider than G₀W₀'s and lacks spin–orbit coupling. A substrate or a dielectric would narrow the gap, and make donors and acceptors shallower. A carrier spreads over the cell if its mean weight on the outer half of the atoms is over 60% of that on all. A charge that is only such a carrier isn't counted, and a method that doesn't hold a charge has no value for its levels. A defect that is positive at mid-gap acts as a donor, and one that is negative as an acceptor, while a neutral one may still be a deep trap. There two charges are given where a level lies within 0.1 eV, and a neutral defect's spread carrier counts as given up. The screening length is 2π times the in-plane polarisability. One-electron levels are Kohn–Sham eigenvalues above that method's valence band, aligned by the far atoms with no charge correction. They're among the ten bands on either side of the last filled one, less those that spread over the cell. Without spin or spin–orbit coupling each holds two electrons. HSE06's solid reservoirs have r²SCAN+rVV10's cells, which are scaled to its own minimum unless they hold layers, chains or molecules. In a limit that is rich in one of the host's elements, the monolayer sets the other's, and no further compound is considered. A method in which the monolayer is unstable against its elements has no such limits. Heights count from the bent sheet, and nearest atoms are in Å from the defect's middle, with z along the normal. Moments are Hirshfeld's. A small v is a vacancy.", "notes": ["At the charge -2, r²SCAN+rVV10 didn't hold a further electron at the defect.", "In the screened hybrid the charge +2 isn't listed as stable, since it's the lowest only at Fermi levels where the perfect sheet itself traps carriers, or within 0.05 eV of those."], "host_values": {"lattice_constants_Å": {"HSE06": [3.823], "r²SCAN+rVV10": [3.815], "rev-vdW-DF2": [3.848]}, "bonds_in_HSE06_Å": {"Sn–Se": [2.7]}, "band_gap_eV": {"HSE06": 1.52, "screened hybrid": 2.36, "r²SCAN+rVV10": 1.1, "rev-vdW-DF2": 0.71, "r²SCAN+rVV10 with spin–orbit coupling": 1.08, "G₀W₀ from r²SCAN, on HSE06's structure": 2.19}, "valence_band_from_the_vacuum_eV": {"HSE06": -6.58, "screened hybrid": -7.05, "r²SCAN+rVV10": -6.34, "rev-vdW-DF2": -6.17, "r²SCAN+rVV10 with spin–orbit coupling": -6.29}, "static_screening_length_in_r²SCAN+rVV10_Å": 57.8, "carriers_trapped_by_the_perfect_sheet": {"about": "In the same cells and methods, the sheet with no defect was searched for a pair of holes or of electrons that traps itself, from joined atoms and broken bonds, and in HSE06 for a single carrier, from a few distortions. A positive depth means that they are lower trapped than in the band, and a negative one that the state is metastable. No barrier to trapping was calculated, and none of this was checked against a measurement.", "states": [{"carriers": "two holes", "structure_in_HSE06": "Of the host's atoms, these have drawn together: Se–Se from 3.82 to 2.39 Å. Of the host's atoms, these have drawn apart: Se–Sn from 2.70 to 3.85 Å (×2). The sheet bends by 0.2 Å across the cell.", "transition": "(+2/0)", "above_the_valence_band_eV": {"HSE06": -0.08, "screened hybrid": 0.24, "r²SCAN+rVV10": -0.44}}]}, "formation_energy_eV_per_formula_unit": {"HSE06": -1.22, "r²SCAN+rVV10": -1.11, "rev-vdW-DF2": -0.81}}, "formation_energy_when_neutral_eV": {"caution": "Some of these results are doubtful; see the notes after them.", "from hcp Y": {"HSE06": -2.05, "r²SCAN+rVV10": -2.1, "rev-vdW-DF2": -2.3}, "notes_on_the_results": {"caution": ["A carrier spreads over the cell, so this value depends on the cell's size. In r²SCAN+rVV10 it moves by +0.23 eV from Γ to the zone's boundary."]}}, "energy_released_as_the_free_neutral_atom_joins_the_sheet_eV": {"HSE06": 6.0, "r²SCAN+rVV10": 6.4, "rev-vdW-DF2": 6.53}, "charge_with_the_Fermi_level_at_mid_gap": {"HSE06": "+1", "screened hybrid": "+1", "r²SCAN+rVV10": "+1", "rev-vdW-DF2": "+1"}, "charges_stable_within_the_gap": {"HSE06": [1, 0], "screened hybrid": [1, 0]}, "charge_transition_levels": [{"transition": "(+2/+1)", "from_the_vacuum_eV": {"HSE06": -6.83, "screened hybrid": -6.88, "r²SCAN+rVV10": -6.82, "rev-vdW-DF2": -6.85, "r²SCAN+rVV10 with spin–orbit coupling": -6.81}, "above_the_valence_band_eV": {"HSE06": -0.25, "screened hybrid": 0.16, "r²SCAN+rVV10": -0.48, "rev-vdW-DF2": -0.68, "r²SCAN+rVV10 with spin–orbit coupling": -0.51}, "below_the_conduction_band_eV": {"HSE06": 1.78, "screened hybrid": 2.2, "r²SCAN+rVV10": 1.58, "rev-vdW-DF2": 1.39, "r²SCAN+rVV10 with spin–orbit coupling": 1.59}, "notes_on_the_results": {"caution": ["In HSE06 and the screened hybrid the perfect sheet's own level for trapped holes is deeper than this one or within 0.2 eV of it, so in this step the defect holds them little better, if at all."]}}, {"transition": "(+1/0)", "caution": "Some of these results are doubtful; see the notes after them.", "from_the_vacuum_eV": {"HSE06": -5.4, "screened hybrid": -5.42, "r²SCAN+rVV10": -5.55, "rev-vdW-DF2": -5.76, "r²SCAN+rVV10 with spin–orbit coupling": -5.53}, "above_the_valence_band_eV": {"HSE06": 1.17, "screened hybrid": 1.63, "r²SCAN+rVV10": 0.79, "rev-vdW-DF2": 0.41, "r²SCAN+rVV10 with spin–orbit coupling": 0.76}, "below_the_conduction_band_eV": {"HSE06": 0.35, "screened hybrid": 0.73, "r²SCAN+rVV10": 0.32, "rev-vdW-DF2": 0.3, "r²SCAN+rVV10 with spin–orbit coupling": 0.32}, "notes_on_the_results": {"caution": ["A carrier spreads over the cell, so this is a shallow, band-like level whose depth is mostly set by the cell's size, above all in the screened hybrid. In r²SCAN+rVV10 it moves by +0.17 eV from Γ to the zone's boundary."]}}, {"transition": "(0/-1)", "caution": "Some of these results are doubtful; see the notes after them.", "from_the_vacuum_eV": {"HSE06": -4.54, "screened hybrid": -4.56, "r²SCAN+rVV10": -4.44, "rev-vdW-DF2": -4.79, "r²SCAN+rVV10 with spin–orbit coupling": -4.44}, "above_the_valence_band_eV": {"HSE06": 2.04, "screened hybrid": 2.49, "r²SCAN+rVV10": 1.89, "rev-vdW-DF2": 1.38, "r²SCAN+rVV10 with spin–orbit coupling": 1.86}, "below_the_conduction_band_eV": {"HSE06": -0.52, "screened hybrid": -0.13, "r²SCAN+rVV10": -0.79, "rev-vdW-DF2": -0.67, "r²SCAN+rVV10 with spin–orbit coupling": -0.78}, "notes_on_the_results": {"caution": ["A carrier spreads over the cell at one of the two charges, so this value depends on the cell's size. In r²SCAN+rVV10 it moves by +0.02 eV from Γ to the zone's boundary. At the charge -1 the carrier is lower when spread over the cell in HSE06 and r²SCAN+rVV10, where a higher state that holds it is counted."]}}], "agreement_of_the_methods": "HSE06, r²SCAN+rVV10 and rev-vdW-DF2 agree on the sign of the formation energy from the elements, and span 0.25 eV, or 11% of the largest. HSE06, screened hybrid, r²SCAN+rVV10 and rev-vdW-DF2 agree on its charge at mid-gap. From the vacuum, the 4 functionals' (+2/+1) levels span 0.06 eV, or 4% of HSE06's gap. From the vacuum, the 4 functionals' (+1/0) levels span 0.36 eV, or 24% of HSE06's gap. From the vacuum, the 4 functionals' (0/-1) levels span 0.35 eV, or 23% of HSE06's gap.", "states": [{"charge": 2, "method": "HSE06", "net_spin_μB": 1, "structure": "One Y lies 1.27 Å beyond the sheet's outer plane of atoms, in line with a site of Sn along the normal, with 3 Se at 2.65 Å and 1 Sn at 3.13 Å. Of the host's atoms, these have drawn apart: Se–Sn from 2.70 to 3.17 Å (×3).", "largest_moments_μB": ["Sn 0.19", "Se 0.12", "Se 0.12", "Se 0.12", "Se 0.05", "Se 0.05", "Se 0.05"], "Bader_charges_e": ["Y +1.85"], "one_electron_levels_in_the_gap_eV": {"HSE06": ["0.45: up, filled, 68% on Se, 26% on Sn, 6% on Y", "1.06: down, empty, 66% on Se, 29% on Sn, 5% on Y"], "r²SCAN+rVV10 with spin–orbit coupling": ["0.31: filled", "0.62: empty"]}, "charge_correction_eV": 2.57, "nearest_atoms": ["Y 0.00 0.00 2.88", "Se 2.10 -1.21 1.79", "Se 0.00 2.42 1.79", "Se -2.10 -1.21 1.79", "Sn 0.00 0.00 -0.25"]}, {"charge": 1, "method": "HSE06", "net_spin_μB": 0, "structure": "One Y lies 0.96 Å beyond the sheet's outer plane of atoms, in line with a site of Sn along the normal, with 3 Se at 2.70 Å and 1 Sn at 2.95 Å. Of the host's atoms, these have drawn apart: Se–Sn from 2.70 to 3.42 Å (×3).", "Bader_charges_e": ["Y +1.82"], "one_electron_levels_in_the_gap_eV": {"HSE06": ["0.18: filled, 65% on Se, 25% on Sn, 10% on Y"], "r²SCAN+rVV10 with spin–orbit coupling": ["0.12 (×2): filled"]}, "charge_correction_eV": 0.69, "nearest_atoms": ["Y 0.00 0.00 2.58", "Se 2.25 -1.30 1.86", "Se 0.00 2.60 1.86", "Se -2.25 -1.30 1.86", "Sn 0.00 0.00 -0.36"]}, {"charge": 0, "method": "HSE06", "net_spin_μB": 1, "structure": "One Y lies 0.93 Å beyond the sheet's outer plane of atoms, in line with a site of Sn along the normal, with 3 Se at 2.69 Å and 1 Sn at 2.94 Å. Of the host's atoms, these have drawn apart: Se–Sn from 2.70 to 3.44 Å and Se–Sn from 2.70 to 3.45 Å (×2).", "Bader_charges_e": ["Y +1.80"], "electrons_spread_over_the_cell": 1, "one_electron_levels_in_the_gap_eV": {"HSE06": ["0.14: up, filled, 65% on Se, 24% on Sn, 11% on Y", "0.15: down, filled, 65% on Se, 24% on Sn, 11% on Y"], "r²SCAN+rVV10 with spin–orbit coupling": ["0.09 (×2): filled"]}, "nearest_atoms": ["Y 0.00 0.00 2.55", "Se -0.01 2.60 1.88", "Se 2.25 -1.30 1.86", "Se -2.26 -1.29 1.88", "Sn 0.00 0.00 -0.38"], "next_states_found": [{"higher_by_eV": {"HSE06": 0.58}, "net_spin_μB": 1, "structure": "One Y lies 0.31 Å beyond the sheet's outer plane of atoms, in line with a site of Se on the sheet's far side along the normal, with 4 Se at 2.66, 2.71 (×2) and 2.99 Å and 3 Sn at 2.97, 3.17 and 3.23 Å. Of the host's atoms, these have drawn apart: Se–Sn from 2.70 to 3.42 Å, Se–Sn from 2.70 to 3.45 Å and Se–Sn from 2.70 to 3.49 Å. The sheet bends by 0.4 Å across the cell."}]}, {"charge": -1, "method": "HSE06", "net_spin_μB": 0, "structure": "One Y lies 0.19 Å beyond the sheet's outer plane of atoms, in line with a site of Se on the sheet's far side along the normal, with 4 Se at 2.68, 2.76 (×2) and 2.98 Å and 3 Sn at 2.96 (×2) and 3.23 Å. Of the host's atoms, these have drawn apart: Se–Sn from 2.70 to 3.43 Å (×2) and Se–Sn from 2.70 to 3.47 Å (×2). The sheet bends by 0.4 Å across the cell.", "Bader_charges_e": ["Y +1.77"], "one_electron_levels_in_the_gap_eV": {"HSE06": ["0.12: filled, 91% on Se, 8% on Sn", "0.74: filled, 72% on Se, 24% on Sn", "0.81: filled, 67% on Se, 28% on Sn, 5% on Y"], "r²SCAN+rVV10 with spin–orbit coupling": ["0.07 (×2): filled", "0.60 (×2): filled", "0.71 (×2): filled"]}, "charge_correction_eV": 0.49, "nearest_atoms": ["Y 0.00 0.00 2.10", "Se -2.29 1.32 2.57", "Se 0.69 -2.67 2.17", "Se 2.66 0.74 2.17", "Sn 0.17 2.47 0.47", "Sn -2.05 -1.38 0.47", "Se 0.35 -0.21 -0.85", "Sn 2.34 -1.35 0.34"]}], "lowest_neutral_shapes_of_the_search": [{"method": "r²SCAN+rVV10, roughly, in the small cell", "above_the_lowest_eV": 0.0, "net_spin_μB": 1, "structure": "One Y lies 0.93 Å beyond the sheet's outer plane of atoms, in line with a site of Sn along the normal, with 3 Se at 2.67 (×2) and 2.72 Å and 1 Sn at 2.94 Å. Of the host's atoms, these have drawn apart: Se–Sn from 2.71 to 3.40 Å and Se–Sn from 2.71 to 3.49 Å (×2)."}, {"method": "r²SCAN+rVV10, roughly, in the small cell", "above_the_lowest_eV": 0.67, "net_spin_μB": 1, "structure": "One Y lies 0.33 Å beyond the sheet's outer plane of atoms, in line with a site of Se on the sheet's far side along the normal, with 4 Se at 2.64, 2.69 (×2) and 3.32 Å and 3 Sn at 2.95, 3.10 and 3.26 Å. Of the host's atoms, these have drawn apart: Se–Sn from 2.71 to 3.28 Å, Se–Sn from 2.71 to 3.36 Å, Se–Sn from 2.71 to 3.40 Å and Se–Sn from 2.71 to 3.51 Å."}, {"method": "r²SCAN+rVV10, roughly, in the small cell", "above_the_lowest_eV": 1.21, "net_spin_μB": 1, "structure": "One Y lies 1.51 Å beyond the sheet's outer plane of atoms, in line with a site of Se on the sheet's far side along the normal, with 3 Se at 2.62 Å and 2 Sn at 3.74 Å."}], "run_times": ["r²SCAN+rVV10 single point in our DFT code (36 atoms): 18 s on 4 vCPUs (AMD EPYC).", "r²SCAN+rVV10 rough relaxations of the search, up to eight in turn, in our DFT code, 13 runs (37 atoms): 180 to 4,946 s each on 4 vCPUs (AMD EPYC 9755).", "relaxations with a learned potential, and not DFT (37 atoms): 6 s on one shared H100.", "r²SCAN+rVV10 single point in our DFT code, 6 runs (108 to 109 atoms): 45 to 214 s each on 16 vCPUs (AMD EPYC, AMD EPYC 9755).", "r²SCAN+rVV10 relaxation in our DFT code, 10 runs (109 atoms): 212 to 702 s each on 16 vCPUs (AMD EPYC 9755, Intel Xeon 6975P-C).", "HSE06 single point in our DFT code (108 atoms): 14 s on one H200.", "HSE06 relaxation in our DFT code, 9 runs (109 atoms): 15 to 32 s each on one H100.", "HSE06 search for a lower electronic state in our DFT code, 4 runs (109 atoms): 36 to 55 s each on one H100.", "r²SCAN+rVV10 search for a lower electronic state in our DFT code, 4 runs (109 atoms): 440 to 508 s each on 16 vCPUs (AMD EPYC 9755).", "screened hybrid single point in our DFT code (108 atoms): 36 s on one H200.", "screened hybrid single point with a search for a lower electronic state in our DFT code, 4 runs (109 atoms): 50 to 129 s each on one H100.", "rev-vdW-DF2 single point in our DFT code (108 atoms): 47 s on 16 vCPUs (AMD EPYC).", "rev-vdW-DF2 relaxation with a search for a lower electronic state in our DFT code, 4 runs (109 atoms): 142 to 461 s each on 16 vCPUs (AMD EPYC 9755).", "r²SCAN+rVV10 spin–orbit single point in our DFT code (108 atoms): 14 s on one H200.", "r²SCAN+rVV10 spin–orbit single point with a search for a lower electronic state in our DFT code, 4 runs (109 atoms): 22 to 42 s each on one H100."]}